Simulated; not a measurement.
{"material": "amorphous La₀.₆Ta₀.₄O₁.₃₈N₀.₃₅ on GaN", "family": "amorphous insulators on GaN and silicon carbide", "design": {"channel": "GaN", "host": "La", "guest": "Ta", "share": 0.4, "nitrogen": 0.2}, "what": "one cell of amorphous La₀.₆Ta₀.₄O₁.₃₈N₀.₃₅", "formula": "La21Ta14N13O47", "method": "Quenched from the melt with the learned potential PET-MAD, which also gave the vibrations, and relaxed with its cell in r²SCAN (our DFT code). The gap with vibrations is from one snapshot, so its difference from the gap at rest is noisy. A gap is at Γ. It passes over one filled level for every 20 anions, and up to as many empty ones that are spread over fewer than ten atoms. The optical permittivity is from r²SCAN in VASP.", "check_against_measurements": {"summary": "Barriers for holes were compared with 18 photoemission values from three groups, mostly of simple oxides on GaN. A change of insulator within one group's values was 0.63 eV off, against 1.03 eV for predicting no change, but among the metal oxides alone it was hardly better than predicting no change. Barriers for electrons failed the same check (1.6 eV off, no better than no change), and oxynitrides, the interface's own dipole and the other properties are unchecked.", "properties": {"barrier for holes": {"bar": "missed, with an error in a change of 0.63 eV, where 0.5 was allowed and predicting no change gives 1.03", "least_change_taken_as_resolved": "0.65 eV"}}, "failed": {"barrier for electrons": "an error in a change of 1.63 eV, against a bar of 0.50 and 1.60 for predicting no change"}}, "known_limit": "Against 12 measured cases on GaN and SiC, ten of this method's conduction edges were within about 0.8 eV, as often high as low. MgO's was about 3 eV too low, and that of an oxide of Al and Ti 1.5 eV too high. So a change in the barrier for electrons between insulators was no better than predicting none.", "caveats": ["By our own rule, a cell is partly crystallised if its cations' strongest Bragg peak is over half a perfect crystal's. Glassy ones have 0.15 to 0.4 of it, and some lie between.", "The hybrid's gaps of these glasses can miss those of real films by about 2 eV either way. Silica's is 9.9 eV against a measured 8.9 (Afanas'ev and Stesmans, 2000), and MgO's barriers on GaN are 2.3 eV for holes and 0.1 for electrons, against a measured 1.2 and 2.8 (Supardan and colleagues, 2019)."], "quench_ps": 13.8, "partly_crystallised": false, "density_g_cm3": 6.802, "optical_permittivity_zz": 4.447, "gap_ev": {"r2scan": 3.567, "hse06": 4.446, "dielectric_dependent_pbe0": 4.993, "dielectric_dependent_pbe0_with_vibrations": 4.627}, "cations": {"La": {"anions_around": 6.81, "median_bond_angstrom": 2.536}, "Ta": {"anions_around": 5.0, "median_bond_angstrom": 1.947}}, "largest_force_left_ev_angstrom": 0.058, "structure_from_learned_potential": {"lattice_angstrom": [[11.766, 0.0, 0.0], [0.0, 11.766, 0.0], [0.0, 0.0, 11.766]], "sites_fractional": [["La", 0.0954, 0.9537, 0.195], ["O", 0.3778, 0.4326, 0.4027], ["La", 0.0199, 0.4053, 0.5558], ["La", 0.8606, 0.4361, 0.1851], ["O", 0.2719, 0.7492, 0.1337], ["La", 0.7956, 0.0852, 0.2808], ["La", 0.8449, 0.1245, 0.6939], ["O", 0.0513, 0.4674, 0.7677], ["O", 0.8031, 0.2943, 0.8225], ["O", 0.2422, 0.8584, 0.906], ["O", 0.6983, 0.2683, 0.3508], ["O", 0.7381, 0.5509, 0.2717], ["O", 0.1217, 0.2744, 0.4486], ["La", 0.3305, 0.0626, 0.9464], ["O", 0.8857, 0.014, 0.1183], ["La", 0.0758, 0.9076, 0.7756], ["O", 0.2684, 0.4937, 0.2071], ["La", 0.8676, 0.181, 0.9991], ["O", 0.4666, 0.3836, 0.7709], ["N", 0.7141, 0.0549, 0.8749], ["O", 0.9119, 0.2422, 0.1984], ["Ta", 0.3284, 0.6387, 0.2491], ["N", 0.2506, 0.2751, 0.8668], ["Ta", 0.001, 0.6511, 0.0319], ["La", 0.5685, 0.4715, 0.3049], ["Ta", 0.0924, 0.1873, 0.8206], ["O", 0.4347, 0.0108, 0.4916], ["Ta", 0.8591, 0.916, 0.5], ["N", 0.1709, 0.2931, 0.2016], ["N", 0.693, 0.3045, 0.0659], ["O", 0.7232, 0.6969, 0.4909], ["Ta", 0.5899, 0.962, 0.8398], ["N", 0.9734, 0.0751, 0.8465], ["N", 0.5681, 0.9356, 0.6709], ["La", 0.1672, 0.3981, 0.022], ["O", 0.2474, 0.4185, 0.6553], ["N", 0.1547, 0.607, 0.959], ["N", 0.6235, 0.1822, 0.5994], ["O", 0.3221, 0.1925, 0.366], ["Ta", 0.7008, 0.5735, 0.5904], ["O", 0.1524, 0.6094, 0.5925], ["O", 0.219, 0.9446, 0.3575], ["La", 0.391, 0.0246, 0.2793], ["O", 0.6805, 0.5624, 0.7556], ["O", 0.8712, 0.0715, 0.4824], ["La", 0.5459, 0.8257, 0.4749], ["O", 0.8523, 0.5291, 0.6177], ["O", 0.4288, 0.6802, 0.9751], ["Ta", 0.4986, 0.0782, 0.6244], ["O", 0.4856, 0.9423, 0.9671], ["O", 0.485, 0.1949, 0.9969], ["O", 0.0397, 0.2661, 0.9557], ["La", 0.5241, 0.6687, 0.8022], ["N", 0.6321, 0.4459, 0.5145], ["O", 0.9719, 0.4788, 0.0185], ["O", 0.9609, 0.6339, 0.1853], ["O", 0.3013, 0.6464, 0.7842], ["La", 0.1448, 0.7885, 0.4676], ["O", 0.0225, 0.8135, 0.0369], ["Ta", 0.1447, 0.5971, 0.7533], ["N", 0.9588, 0.8422, 0.3984], ["O", 0.6024, 0.0936, 0.2048], ["O", 0.043, 0.7101, 0.7738], ["N", 0.4531, 0.322, 0.207], ["La", 0.3565, 0.5567, 0.5501], ["Ta", 0.2738, 0.7199, 0.9703], ["N", 0.4848, 0.6322, 0.2281], ["La", 0.812, 0.7283, 0.2954], ["Ta", 0.0484, 0.2596, 0.3001], ["O", 0.1969, 0.0656, 0.7945], ["La", 0.1985, 0.0958, 0.5038], ["O", 0.8863, 0.9137, 0.6593], ["La", 0.8292, 0.8756, 0.9789], ["La", 0.6103, 0.2616, 0.8508], ["O", 0.2597, 0.0253, 0.1251], ["O", 0.5013, 0.8683, 0.29], ["La", 0.5438, 0.7972, 0.113], ["N", 0.3079, 0.6823, 0.404], ["O", 0.8433, 0.296, 0.5622], ["O", 0.353, 0.1831, 0.6322], ["O", 0.1474, 0.9275, 0.5968], ["O", 0.0427, 0.2298, 0.6752], ["O", 0.6472, 0.8118, 0.8818], ["Ta", 0.6976, 0.2962, 0.5059], ["O", 0.5307, 0.654, 0.6046], ["O", 0.7231, 0.9071, 0.4103], ["O", 0.0404, 0.0987, 0.3185], ["Ta", 0.3316, 0.3105, 0.7333], ["Ta", 0.5657, 0.2291, 0.1271], ["La", 0.8613, 0.487, 0.8287], ["O", 0.4831, 0.1009, 0.793], ["O", 0.9721, 0.4016, 0.3487], ["O", 0.7352, 0.8099, 0.1345], ["O", 0.8694, 0.6674, 0.9448], ["Ta", 0.3152, 0.3331, 0.2896]]}, "structure_after_r2scan": {"lattice_angstrom": [[11.929, -0.735, -0.369], [-0.735, 11.657, -0.012], [-0.369, -0.012, 11.263]], "sites_fractional": [["La", 0.0722, 0.9668, 0.1637], ["O", 0.4004, 0.4282, 0.4028], ["La", 0.0148, 0.4113, 0.5629], ["La", 0.8661, 0.4325, 0.1845], ["O", 0.3341, 0.7979, 0.1359], ["La", 0.8136, 0.0671, 0.3154], ["La", 0.8042, 0.1056, 0.6892], ["O", 0.0754, 0.4849, 0.7994], ["O", 0.7695, 0.2565, 0.8304], ["O", 0.2498, 0.8855, 0.8812], ["O", 0.657, 0.2612, 0.3147], ["O", 0.7614, 0.5562, 0.2621], ["O", 0.1101, 0.2747, 0.4689], ["La", 0.3268, 0.0763, 0.9341], ["O", 0.875, 0.9774, 0.1522], ["La", 0.0738, 0.9264, 0.7698], ["O", 0.3243, 0.5109, 0.1941], ["La", 0.8334, 0.1471, 0.0136], ["O", 0.4249, 0.3898, 0.7954], ["N", 0.7102, 0.0041, 0.8781], ["O", 0.9041, 0.2383, 0.21], ["Ta", 0.3658, 0.6678, 0.2424], ["N", 0.2217, 0.2758, 0.8959], ["Ta", 0.0311, 0.6844, 0.0293], ["La", 0.575, 0.4944, 0.2793], ["Ta", 0.0553, 0.2157, 0.8371], ["O", 0.3907, 0.002, 0.4947], ["Ta", 0.8382, 0.8509, 0.5327], ["N", 0.1726, 0.3102, 0.2078], ["N", 0.6937, 0.3364, 0.0583], ["O", 0.7263, 0.7106, 0.5637], ["Ta", 0.5753, 0.9285, 0.8156], ["N", 0.9727, 0.0754, 0.8766], ["N", 0.5834, 0.9507, 0.6408], ["La", 0.1751, 0.4323, 0.0321], ["O", 0.2242, 0.3964, 0.6463], ["N", 0.1793, 0.6581, 0.9658], ["N", 0.6092, 0.1974, 0.5933], ["O", 0.3166, 0.1862, 0.3637], ["Ta", 0.6967, 0.5555, 0.62], ["O", 0.1627, 0.6062, 0.597], ["O", 0.1874, 0.9373, 0.3368], ["La", 0.3633, 0.0102, 0.2789], ["O", 0.6705, 0.4912, 0.7799], ["O", 0.8589, 0.0203, 0.5164], ["La", 0.5442, 0.8124, 0.459], ["O", 0.8478, 0.5153, 0.6486], ["O", 0.4451, 0.6734, 0.0037], ["Ta", 0.4868, 0.0751, 0.6159], ["O", 0.4633, 0.8979, 0.9462], ["O", 0.4996, 0.1801, 0.996], ["O", 0.9935, 0.3059, 0.9585], ["La", 0.5143, 0.5949, 0.84], ["N", 0.6532, 0.4513, 0.4906], ["O", 0.0151, 0.5177, 0.0766], ["O", 0.0262, 0.7387, 0.188], ["O", 0.3235, 0.674, 0.7944], ["La", 0.1439, 0.7766, 0.4552], ["O", 0.0212, 0.8422, 0.9779], ["Ta", 0.1548, 0.6271, 0.7671], ["N", 0.9448, 0.7913, 0.4504], ["O", 0.6679, 0.0942, 0.1469], ["O", 0.0482, 0.7225, 0.7588], ["N", 0.4598, 0.3102, 0.1939], ["La", 0.3481, 0.5439, 0.5478], ["Ta", 0.3233, 0.7637, 0.9578], ["N", 0.5238, 0.6847, 0.2696], ["La", 0.8332, 0.7464, 0.2566], ["Ta", 0.052, 0.2695, 0.3075], ["O", 0.155, 0.1433, 0.7181], ["La", 0.1865, 0.0912, 0.5025], ["O", 0.8733, 0.8823, 0.7038], ["La", 0.8178, 0.8313, 0.9129], ["La", 0.587, 0.2788, 0.8333], ["O", 0.2523, 0.0407, 0.1049], ["O", 0.5284, 0.932, 0.3041], ["La", 0.5751, 0.8546, 0.1238], ["N", 0.3305, 0.6984, 0.4005], ["O", 0.8322, 0.2725, 0.5067], ["O", 0.3652, 0.1868, 0.6526], ["O", 0.1585, 0.9156, 0.5945], ["O", 0.9652, 0.2705, 0.7102], ["O", 0.6202, 0.7761, 0.8304], ["Ta", 0.6843, 0.295, 0.4772], ["O", 0.5305, 0.602, 0.6282], ["O", 0.7362, 0.862, 0.3829], ["O", 0.0327, 0.1023, 0.3248], ["Ta", 0.2897, 0.2932, 0.7422], ["Ta", 0.5926, 0.2316, 0.134], ["La", 0.8756, 0.4453, 0.8462], ["O", 0.4803, 0.0666, 0.7882], ["O", 0.9927, 0.4148, 0.3503], ["O", 0.7262, 0.7728, 0.0826], ["O", 0.8872, 0.6391, 0.9479], ["Ta", 0.3328, 0.325, 0.2814]]}, "run_times": ["r²SCAN and HSE06 on the channel's crystal in our DFT code (4 atoms): 11 s on 16 vCPUs (Intel Xeon).", "melt, quench and vibrations of the glass with PET-MAD, 6 runs (95 atoms): 1,304 to 1,550 s each on 4 vCPUs (AMD EPYC, Intel Xeon).", "r²SCAN relaxation of the glass in our DFT code, 6 runs (95 atoms): 236 to 1,063 s each on 16 vCPUs (Intel Xeon).", "levels of the glass in our DFT code, once with HSE06 and twice with dielectric-dependent PBE0, 6 runs (95 atoms): 405 to 642 s each on 16 vCPUs (Intel Xeon).", "melt and quench of the insulator on the channel with PET-MAD, 10 runs (277 atoms): 941 to 5,891 s each on 16 vCPUs (AMD EPYC, Intel Xeon).", "r²SCAN relaxation of the stack in our DFT code, 10 runs (367 atoms): 528 to 1,351 s each on 16 vCPUs (Intel Xeon)."]}